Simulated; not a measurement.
{"formula": "EuGa2Te4", "space_group": "Cccm", "property": "electric field gradients and quadrupole couplings", "method": {"name": "r²SCAN+rVV10", "program": "dft", "known_error": "In our tests on 74 crystals, none a known magnet or with a U, 83 quadrupole couplings lay typically 10% from the measured ones, but small ones can be far off, and in four salts with nearly degenerate d orbitals Fe's Mössbauer splittings were mostly 1.6 to 3 times too large."}, "notes": ["The gradients are for atoms at rest. Vzz is the tensor's principal value of largest size. A coupling is the size of eQVzz/h, for the isotope's tabulated quadrupole moment Q (Stone, IAEA, INDC(NDS)-0833, 2021). A site's number counts its element's sites in the structure's order.", "Spin–orbit coupling is left out, which can move the gradients at and beside Eu and Te. In our tests it moved some heavy elements' by next to nothing, and Bi's in Bi₂Se₃ by over half.", "We haven't compared a gradient at Eu with measurement, so the known error doesn't cover it.", "The gradients are those of the magnetic state, whose order, uneven filling of the orbitals or slight distortion can give a site a gradient or an asymmetry that the structure's symmetry forbids. Where it makes a site's atoms differ, the largest is given. An NQR line leaves out the hyperfine field of that order, which would split it.", "The remaining notes are on the crystal's structure and ground state.", "r²SCAN can make the volume of a compound of divalent Eu 5% too small."], "caution": "Some of these results are doubtful; see the notes after them.", "values": {"sites": {"Eu": {"Vzz_1e21_V_per_m2": 4.13, "asymmetry": 0.72, "isotope": "151Eu", "quadrupole_coupling_size_MHz": 90.2, "highest_NQR_line_MHz": 25.0}, "Ga": {"Vzz_1e21_V_per_m2": -1.01, "asymmetry": 0.65, "Vzz_axis": "at 27° to its shortest bond (to Te)", "isotope": "69Ga", "quadrupole_coupling_size_MHz": 4.18, "highest_NQR_line_MHz": 2.23}, "Te1": {"Vzz_1e21_V_per_m2": -33.7, "asymmetry": 0.37}, "Te2": {"Vzz_1e21_V_per_m2": -33.8, "asymmetry": 0.44}}}, "structure": {"cell": {"a": 6.726, "b": 11.493, "c": 11.546}, "sites": [["Eu", "4a", 0, 0, 0.25], ["Ga", "8l", 0.0014, 0.2591, 0], ["Te", "8k", 0.25, 0.25, 0.1768], ["Te", "8l", 0.2359, 0.9264, 0]], "relaxed_in": "r²SCAN+rVV10", "starting_structure": "a calculated one from the Materials Project"}, "ground_state": {"method": "r²SCAN+rVV10", "program": "dft", "energy_above_hull_meV_per_atom": 0, "magnetic_order": "antiferromagnetic", "kind_of_order_is_decided_in_this_method": false}, "notes_on_the_results": {"notes": ["By Löwdin's projections, Ga's p orbital along the axis of Vzz holds 0.61 electrons, and the two across it 0.63 each on average. These counts move charge from anions to cations, so they compare only between sites with like neighbours, and to about 0.03 electron. In our tests an imbalance of under 0.2 electron followed the gradient poorly.", "At Eu, Te1 and Te2, a coarser mesh of k-points may change the gradient by up to a quarter, or by 0.04 × 10²¹ V/m² where it is small.", "The remaining notes are on the crystal's structure and ground state.", "Learned potentials relaxed some other structures of this formula and put them higher, and DFT didn't calculate them, so one may still be lower.", "The magnetic order is undecided, since the lowest states are too close to rank with confidence.", "r²SCAN puts europium's filled 4f states too high, which often closes a gap. In that functional the crystal's electrons nearly fill whole bands, so the real one may well be a semiconductor.", "Spin–orbit coupling takes the ground state's density of states at the Fermi level from 0.23 to 0.00 per eV per atom.", "r²SCAN+rVV10 can choose the wrong magnetic order in a metal."]}, "run_times": {"this_property": ["r²SCAN+rVV10 single point with electric field gradients, 2 runs (28 atoms, spin-polarised): 83 s (60 k-points) and 2.4 min (128 k-points) on 16 vCPUs (AMD EPYC).", "r²SCAN+rVV10 single point (28 atoms, 90 k-points, spin-polarised): 2.0 min on 16 vCPUs (AMD EPYC).", "Together these used 92 vCPU-minutes."]}}